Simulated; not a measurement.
{"formula": "Cu2OF2", "space_group": "Fddd", "property": "band gap", "method": {"name": "HSE06, without phonons or spin–orbit coupling", "program": "dft", "known_error": "In our tests on nine magnetic oxides of copper, HSE06's gap was always wider than the measured one, by 1.4 eV on average."}, "notes": ["Whether the gap is direct is judged in the zone of the magnetic cell, which is twice as large as the crystal's primitive cell and folds its bands.", "Excitations within a partly filled d shell can absorb light far below this gap.", "The remaining notes are on the crystal's structure and ground state.", "r²SCAN can choose the wrong magnetic order, or give one to a crystal that really has none."], "caution": "The crystal's structure or ground state is in some doubt; see the notes after the results.", "structure": {"origin_choice": 2, "cell": {"a": 6.061, "b": 9.512, "c": 10.118}, "sites": [["Cu", "16c", 0, 0, 0], ["O", "8a", 0.125, 0.125, 0.125], ["F", "16g", 0.125, 0.125, 0.3802]], "relaxed_in": "r²SCAN", "starting_structure": "a calculated one from the Materials Project"}, "values": {"band_gap_eV": 4.12, "gap_type": "indirect", "least_direct_gap_eV": 4.15, "sizes_of_the_largest_moments_within_atomic_spheres_μB": {"Cu": 0.76, "F": 0.11}}, "ground_state": {"method": "r²SCAN", "program": "dft", "energy_above_hull_meV_per_atom": 70, "band_gap_eV": 1.44, "magnetic_order": "antiferromagnetic"}, "notes_on_the_results": {"notes": ["The remaining notes are on the crystal's structure and ground state.", "The crystal's relaxation began in space group I4_1/amd with 10 atoms in the primitive cell, and didn't keep that symmetry.", "The crystal lies 70 meV per atom above another structure of this formula, one from our own calculations in space group C2/c.", "Against the structure on which the magnetic orders were first compared, the lowest one's relaxation strains the crystal by up to 27.4%."]}, "run_times": {"this_property": ["HSE06 single point with band energies (20 atoms, 36 k-points, bands at 5 k-points, spin-polarised): 81 s on 16 vCPUs (AMD EPYC)."]}}